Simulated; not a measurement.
{"formula": "FeSO4·H2O", "space_group": "C2/c", "property": "the thermal expansion, the Grüneisen parameter, and the volume and bulk modulus when warm", "method": {"name": "quasi-harmonic phonons, starting from the crystal as relaxed in r²SCAN+U (U = 2.5 eV on Fe)", "program": "The DFT code; the learned potential PET-OMat", "settings": {"functional": "r2SCAN+U", "axes": false}, "run_in": "r²SCAN+U", "by_quantity": ["bulk modulus: r²SCAN+U, Reuss's bound at 300 K", "Grüneisen parameter: r²SCAN+U, quasi-harmonic to first order, at 300 K", "heat capacity: r²SCAN+U, quasi-harmonic to first order, at constant pressure, with the electrons' part, if any, at 300 K", "linear thermal expansion: r²SCAN+U, quasi-harmonic to first order, at 300 K; a mean over directions", "mean linear thermal expansion: r²SCAN+U, quasi-harmonic to first order; a mean over directions"], "in_general": "Phonons at a few wavevectors are calculated with the crystal pulled and pushed, after relaxing it in the chosen functional. Grüneisen's relation gives the expansion, at the volume of 0 K. Further anharmonicity and magnetic disorder are left out. For 50 simple crystals at 300 K, PBEsol and r²SCAN were typically 5–10% off measurement, and one time in ten a quarter off (Adachi, 2009; Corruccini and Gniewek, 1961; others). The DFT code gives the forces and stresses. Our own scripts take the compliance and the phonons by finite differences, and sum over the modes. Learned potentials, on structures that they relaxed, usually guide the choice of wavevectors and swelling.", "caveats": ["Learned potentials only chose its wavevectors and screened its stability.", "This first-order formula was chosen here over the full quasi-harmonic one because it matched measured expansions better, and this crystal may have been among those compared."]}, "caution": "Some of these results are doubtful; see the notes after them.", "values": {"mean_linear_thermal_expansion_at_300_K_by_r²SCAN+U_in_10⁻⁶/K": 9.0, "mean_linear_thermal_expansion_from_300_to_1000_K_by_r²SCAN+U_in_10⁻⁶/K": 10.3, "mean_Grüneisen_parameter_at_300_K_by_r²SCAN+U": 0.53, "thermal_pressure_coefficient_at_300_K_by_r²SCAN+U_in_MPa/K": 1.23, "Reuss_bulk_modulus_at_300_K_by_r²SCAN+U_in_GPa": "44.6 (and 47.2 at 0 K without vibrations)", "heat_capacity_at_constant_pressure_at_300_K_by_r²SCAN+U_in_J/(K·mol_of_atoms)": 14.5, "volume_at_300_K_with_vibrations_by_r²SCAN+U_in_Å³_per_atom": "10.33 (and 10.21 without them)", "mean_linear_thermal_expansion_at_300_K_in_the_full_quasi-harmonic_approximation_by_r²SCAN+U_in_10⁻⁶/K": 9.3, "share_of_the_positive_part_of_the_expansion_at_300_K_that_modes_with_a_negative_Grüneisen_parameter_cancel_by_r²SCAN+U_in_%": 9}, "structure": {"cell": {"a": 6.983, "b": 7.675, "c": 7.635, "beta": 116.04}, "sites": [["Fe", "4c", 0.25, 0.25, 0], ["H", "8f", 0.0859, 0.033, 0.7073], ["S", "4e", 0, 0.4097, 0.25], ["O", "4e", 0, 0.8923, 0.25], ["O", "8f", 0.0158, 0.3014, 0.0986], ["O", "8f", 0.1925, 0.4759, 0.8383]], "relaxed_in": "r²SCAN+U (U = 2.5 eV on Fe)", "starting_structure": "a measured one from the Crystallography Open Database"}, "notes_on_the_results": {"notes": ["Thermal expansion, quasi-harmonic to first order, in the DFT code with r²SCAN+U. The phonons are frozen waves at one special wavevector, in a supercell of 72 atoms, with the crystal pulled and pushed by up to 0.8%. As a check, a set that samples the zone more coarsely (one special wavevector, in a supercell of 36 atoms) gives a mean coefficient of 9.0 × 10⁻⁶/K and a mean Grüneisen parameter of 0.53. Both sets were chosen by the learned potential PET-OMat, which gives 11.1 × 10⁻⁶/K for the mean coefficient, on a structure that the potential relaxed and DFT didn't.", "At 300 K the mean linear coefficient is 9.0 × 10⁻⁶/K. The mean coefficient is 7.5 at 200 K, 9.7 at 400 K, 10.1 at 500 K, 10.5 at 700 K, 10.7 at 1000 K and 10.8 at 1300 K, and averages 10.3 from 300 to 1000 K. The modes and the stiffness are kept as at 0 K, so a real crystal's coefficient usually rises further when hot. At 100 K these wavevectors give 3.5, which may be far off, since they stand poorly for the lowest modes.", "At 300 K the coefficient is the mean Grüneisen parameter, 0.53, times the heat capacity, 2.33 J/(K cm³), over three times the bulk modulus, 45.6 GPa by Reuss's bound, all at the volume that zero-point motion gives at 0 K. The first two multiply to the thermal pressure coefficient, by which the pressure rises at fixed volume: 1.23 MPa/K. The full quasi-harmonic approximation, which lets the crystal soften as it swells and here, as a simplification, takes each frequency as a straight line in the strain, gives 9.3 × 10⁻⁶/K, and in insulators tends to overshoot.", "The lowest third of the modes, at 162 cm⁻¹ on average and with 62% of their kinetic energy on O, have a Grüneisen parameter of 0.47, and add 4.3 × 10⁻⁶/K to the mean coefficient. For the middle third (475 cm⁻¹, 72% on O) those are 0.70 and 4.5, and for the highest (1617 cm⁻¹, 52% on H) 0.11 and 0.1. In the coarser set of wavevectors the parameters differ from these by up to 0.01, and the frequencies by up to 2%. Modes with a negative Grüneisen parameter cancel 9% of what the rest adds. In the coarser set that share is 9%.", "Zero-point motion changes the static crystal's volume by +0.70%, and warming to 300 K by a further +0.46%, which makes 10.33 Å³ per atom. That takes the bulk modulus from the static crystal's 47.2 GPa to 44.6. The heat capacity at 300 K is 14.4 J/(K·mol of atoms) at constant volume, and 14.5 at constant pressure.", "The calculated modes' frequencies follow, in cm⁻¹ at the volume of 0 K, with each one's Grüneisen parameter under an even pressure in brackets. At q = (1/2, 1/2, 0): 59 (−0.24), 75 (−1.35), 86 (0.17), 109 (0.24), 120 (0.81), 122 (1.26), 132 (0.50), 141 (0.36), 155 (0.23), 155 (−0.05), 168 (0.38), 187 (0.63), 203 (1.19), 218 (0.34), 223 (0.89), 241 (1.37), 258 (1.17), 267 (0.78), 274 (1.00), 274 (1.20), 296 (1.28), 311 (1.77), 314 (1.55), 319 (1.88), 413 (0.09), 416 (0.22), 495 (0.34), 501 (0.25), 590 (0.12), 602 (0.01), 603 (0.07), 610 (0.11), 621 (−0.02), 621 (0.03), 646 (0.21), 652 (0.21), 869 (−0.02), 877 (−0.04), 885 (0.03), 921 (0.17), 990 (0.21), 991 (0.20), 1040 (0.27), 1058 (0.23), 1102 (0.15), 1144 (0.16), 1188 (0.08), 1202 (0.13), 1568 (−0.28), 1584 (−0.24), 3393 (−0.01), 3404 (0.00), 3442 (−0.03), 3453 (−0.02). Here q is in the reciprocal axes of the conventional cell.", "In DFT the crystal is stable at the wavevectors that were calculated, near the volume that zero-point motion gives it, and hasn't been tested elsewhere. It is stable throughout the zone in the learned potential PET-OMat, on a structure that the potential relaxed and DFT didn't. Left out are defects, melting and other changes of phase, and any anharmonicity beyond the modes' shift with strain. The spins keep their order at 0 K, so what its loss does to the volume, which makes Invar and other magnets shrink, is left out too."], "on_the_method": {"caveats": ["The modes and the stiffness are kept as at 0 K, so a real crystal's coefficient usually rises further when hot. At 100 K these wavevectors give 3.5, which may be far off, since they stand poorly for the lowest modes."]}}, "run_times": {"this_calculation": ["The learned potential PET-OMat, relaxation, and quasi-harmonic phonons in supercells (18-atom unit cell): 52 s on 4 vCPUs (Intel Xeon).", "r²SCAN+U single point, 120 runs (spin-polarised): from 12 s (36 atoms, 72 k-points) to 2.1 min (72 atoms, 18 k-points) on 16 vCPUs, summing to 80 min.", "Together these used 21 vCPU-hours."]}}